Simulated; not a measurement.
{"material": "amorphous BTmO₃ on GaN", "family": "amorphous insulators on GaN and silicon carbide", "design": {"channel": "GaN", "host": "B", "guest": "Tm", "share": 0.5, "nitrogen": 0}, "what": "one cell of amorphous BTmO₃", "formula": "Tm22B22O66", "method": "Quenched from the melt with the learned potential PET-MAD, which also gave the vibrations, and relaxed with its cell in r²SCAN (our DFT code). The gap with vibrations is from one snapshot, so its difference from the gap at rest is noisy. A gap is at Γ. It passes over one filled level for every 20 anions, and up to as many empty ones that are spread over fewer than ten atoms. The optical permittivity is from r²SCAN in VASP.", "check_against_measurements": {"summary": "Barriers for holes were compared with 18 photoemission values from three groups, mostly of simple oxides on GaN. A change of insulator within one group's values was 0.63 eV off, against 1.03 eV for predicting no change, but among the metal oxides alone it was hardly better than predicting no change. Barriers for electrons failed the same check (1.6 eV off, no better than no change), and oxynitrides, the interface's own dipole and the other properties are unchecked.", "properties": {"barrier for holes": {"bar": "missed, with an error in a change of 0.63 eV, where 0.5 was allowed and predicting no change gives 1.03", "least_change_taken_as_resolved": "0.65 eV"}}, "failed": {"barrier for electrons": "an error in a change of 1.63 eV, against a bar of 0.50 and 1.60 for predicting no change"}}, "known_limit": "Against 12 measured cases on GaN and SiC, ten of this method's conduction edges were within about 0.8 eV, as often high as low. MgO's was about 3 eV too low, and that of an oxide of Al and Ti 1.5 eV too high. So a change in the barrier for electrons between insulators was no better than predicting none. Where our DFT code holds a lanthanide's 4f shell in the core, it uses pslibrary's PAW files with an added f projector. That projector was set by agreement with VASP, so a repeat in VASP isn't wholly independent.", "caveats": ["The learned potential treated Tm as Lu. DFT has Tm with its 4f shell in the core, so the edges leave out any 4f levels.", "By our own rule, a cell is partly crystallised if its cations' strongest Bragg peak is over half a perfect crystal's. Glassy ones have 0.15 to 0.4 of it, and some lie between.", "The hybrid's gaps of these glasses can miss those of real films by about 2 eV either way. Silica's is 9.9 eV against a measured 8.9 (Afanas'ev and Stesmans, 2000), and MgO's barriers on GaN are 2.3 eV for holes and 0.1 for electrons, against a measured 1.2 and 2.8 (Supardan and colleagues, 2019)."], "quench_ps": 14.4, "partly_crystallised": false, "density_g_cm3": 6.243, "optical_permittivity_zz": 3.066, "gap_ev": {"r2scan": 5.013, "hse06": 6.131, "dielectric_dependent_pbe0": 7.615, "dielectric_dependent_pbe0_with_vibrations": 7.342}, "cations": {"B": {"anions_around": 3.045, "median_bond_angstrom": 1.377}, "Tm": {"anions_around": 7.273, "median_bond_angstrom": 2.285}}, "largest_force_left_ev_angstrom": 0.038, "structure_from_learned_potential": {"lattice_angstrom": [[11.19, 0.0, 0.0], [0.0, 11.19, 0.0], [0.0, 0.0, 11.19]], "sites_fractional": [["O", 0.9645, 0.714, 0.1663], ["Tm", 0.5631, 0.2015, 0.5628], ["O", 0.1599, 0.6547, 0.2409], ["O", 0.5965, 0.7559, 0.3651], ["O", 0.9987, 0.4361, 0.0991], ["Tm", 0.6675, 0.3098, 0.8558], ["Tm", 0.557, 0.0586, 0.8113], ["Tm", 0.898, 0.593, 0.039], ["B", 0.5147, 0.8274, 0.3], ["O", 0.106, 0.3602, 0.2546], ["B", 0.369, 0.9495, 0.9087], ["O", 0.867, 0.7247, 0.8949], ["O", 0.1227, 0.0106, 0.3517], ["O", 0.444, 0.768, 0.2143], ["O", 0.3652, 0.3426, 0.1836], ["O", 0.3735, 0.602, 0.1078], ["B", 0.7544, 0.4905, 0.2464], ["O", 0.007, 0.1129, 0.1516], ["Tm", 0.2323, 0.7101, 0.4313], ["O", 0.858, 0.4498, 0.5808], ["B", 0.7475, 0.4486, 0.528], ["B", 0.6462, 0.9116, 0.6256], ["B", 0.5151, 0.4658, 0.6839], ["O", 0.6819, 0.1831, 0.7061], ["O", 0.0236, 0.1345, 0.9039], ["O", 0.9003, 0.7003, 0.6268], ["O", 0.2521, 0.2353, 0.3341], ["B", 0.1455, 0.2936, 0.3577], ["O", 0.8399, 0.9328, 0.9535], ["O", 0.2181, 0.8399, 0.5817], ["Tm", 0.2349, 0.7513, 0.072], ["B", 0.4326, 0.6465, 0.2072], ["O", 0.266, 0.398, 0.9549], ["O", 0.9456, 0.1417, 0.643], ["O", 0.4539, 0.2242, 0.7912], ["Tm", 0.9464, 0.9411, 0.3866], ["O", 0.7561, 0.8954, 0.3854], ["B", 0.725, 0.9295, 0.0067], ["O", 0.0855, 0.2966, 0.4587], ["O", 0.7093, 0.3399, 0.4795], ["B", 0.0461, 0.7071, 0.252], ["O", 0.839, 0.5222, 0.3223], ["O", 0.9063, 0.2844, 0.2249], ["O", 0.4045, 0.7277, 0.51], ["Tm", 0.8516, 0.0992, 0.8167], ["B", 0.2062, 0.4969, 0.5387], ["B", 0.1179, 0.191, 0.8533], ["B", 0.9273, 0.1598, 0.2247], ["O", 0.5772, 0.002, 0.5953], ["O", 0.1517, 0.0941, 0.6172], ["O", 0.9827, 0.482, 0.7891], ["Tm", 0.3672, 0.7465, 0.6957], ["O", 0.6936, 0.9131, 0.7449], ["B", 0.996, 0.3593, 0.192], ["Tm", 0.3795, 0.2387, 0.9759], ["O", 0.2041, 0.6752, 0.7561], ["O", 0.4145, 0.9056, 0.8012], ["O", 0.2674, 0.8997, 0.9593], ["Tm", 0.5327, 0.4437, 0.1395], ["O", 0.23, 0.1468, 0.8785], ["O", 0.2075, 0.4202, 0.6343], ["O", 0.2713, 0.1624, 0.1324], ["O", 0.4862, 0.3823, 0.5957], ["Tm", 0.2052, 0.4755, 0.115], ["B", 0.6738, 0.8219, 0.4354], ["O", 0.8026, 0.48, 0.8964], ["O", 0.7267, 0.5346, 0.1366], ["O", 0.6228, 0.7164, 0.7905], ["O", 0.9954, 0.9522, 0.5677], ["O", 0.6849, 0.5513, 0.5283], ["Tm", 0.2685, 0.0044, 0.4903], ["O", 0.546, 0.3332, 0.9999], ["B", 0.0332, 0.0629, 0.6103], ["Tm", 0.142, 0.05, 0.0404], ["O", 0.3819, 0.1404, 0.553], ["O", 0.6198, 0.4597, 0.7459], ["Tm", 0.9271, 0.6044, 0.4711], ["O", 0.4778, 0.5678, 0.2858], ["O", 0.6698, 0.3929, 0.2753], ["O", 0.7063, 0.9626, 0.1173], ["Tm", 0.4867, 0.5668, 0.4809], ["Tm", 0.0617, 0.7876, 0.6843], ["O", 0.9931, 0.8884, 0.8271], ["O", 0.2742, 0.8729, 0.3372], ["B", 0.902, 0.8426, 0.8914], ["O", 0.5132, 0.9447, 0.3148], ["Tm", 0.003, 0.3252, 0.6307], ["O", 0.1174, 0.2869, 0.7791], ["O", 0.8601, 0.0939, 0.3053], ["O", 0.2947, 0.5175, 0.4587], ["O", 0.4292, 0.0421, 0.9611], ["O", 0.6978, 0.1254, 0.9221], ["B", 0.6519, 0.8236, 0.8282], ["B", 0.668, 0.3108, 0.3673], ["Tm", 0.6723, 0.0372, 0.2762], ["B", 0.1824, 0.929, 0.2813], ["O", 0.612, 0.2051, 0.3594], ["B", 0.8908, 0.4172, 0.8373], ["O", 0.1354, 0.6105, 0.9938], ["Tm", 0.7656, 0.6079, 0.7349], ["O", 0.0215, 0.754, 0.3685], ["O", 0.6696, 0.8119, 0.5579], ["O", 0.148, 0.899, 0.1677], ["Tm", 0.2946, 0.2396, 0.6837], ["B", 0.2982, 0.244, 0.2178], ["O", 0.637, 0.8689, 0.9413], ["O", 0.8692, 0.3018, 0.8089], ["Tm", 0.1699, 0.5035, 0.8261], ["O", 0.1055, 0.5717, 0.5242], ["O", 0.4456, 0.5663, 0.6844]]}, "structure_after_r2scan": {"lattice_angstrom": [[10.598, 0.139, -0.132], [0.139, 11.263, -0.36], [-0.132, -0.36, 11.179]], "sites_fractional": [["O", 0.9655, 0.7384, 0.1632], ["Tm", 0.6072, 0.1776, 0.5275], ["O", 0.1325, 0.6349, 0.2557], ["O", 0.5956, 0.7503, 0.355], ["O", 0.9833, 0.4335, 0.1548], ["Tm", 0.6599, 0.3012, 0.8588], ["Tm", 0.524, 0.0641, 0.7744], ["Tm", 0.8827, 0.5853, 0.068], ["B", 0.513, 0.8377, 0.301], ["O", 0.1235, 0.3515, 0.2894], ["B", 0.3182, 0.9564, 0.8583], ["O", 0.8105, 0.7155, 0.9307], ["O", 0.0996, 0.9989, 0.356], ["O", 0.4441, 0.7972, 0.2033], ["O", 0.3618, 0.3513, 0.1858], ["O", 0.3305, 0.6468, 0.095], ["B", 0.7179, 0.5196, 0.2529], ["O", 0.0043, 0.1253, 0.152], ["Tm", 0.2173, 0.6912, 0.4306], ["O", 0.8704, 0.442, 0.5682], ["B", 0.7522, 0.4456, 0.5222], ["B", 0.7204, 0.9075, 0.5697], ["B", 0.5245, 0.4398, 0.6612], ["O", 0.6854, 0.1735, 0.6956], ["O", 0.0538, 0.1078, 0.8681], ["O", 0.9047, 0.6928, 0.678], ["O", 0.2999, 0.2311, 0.3422], ["B", 0.1888, 0.2858, 0.3774], ["O", 0.8233, 0.9323, 0.907], ["O", 0.2044, 0.7891, 0.6043], ["Tm", 0.1617, 0.7535, 0.0301], ["B", 0.3903, 0.6884, 0.1974], ["O", 0.3232, 0.4422, 0.9791], ["O", 0.9751, 0.1498, 0.6179], ["O", 0.4528, 0.2459, 0.8011], ["Tm", 0.9266, 0.9515, 0.4173], ["O", 0.7692, 0.8685, 0.3077], ["B", 0.6978, 0.9855, 0.9507], ["O", 0.1522, 0.2818, 0.4899], ["O", 0.7068, 0.3429, 0.4617], ["B", 0.027, 0.7102, 0.2638], ["O", 0.8147, 0.5561, 0.322], ["O", 0.9116, 0.2806, 0.2774], ["O", 0.4197, 0.7504, 0.5288], ["Tm", 0.861, 0.0885, 0.7768], ["B", 0.2061, 0.4995, 0.5496], ["B", 0.1199, 0.2109, 0.876], ["B", 0.928, 0.1589, 0.2409], ["O", 0.7362, 0.0085, 0.5154], ["O", 0.1884, 0.0654, 0.6215], ["O", 0.9822, 0.4607, 0.792], ["Tm", 0.3778, 0.7147, 0.7133], ["O", 0.6782, 0.9118, 0.6863], ["B", 0.9991, 0.3549, 0.2394], ["Tm", 0.3769, 0.2536, 0.9814], ["O", 0.2174, 0.6699, 0.8186], ["O", 0.3778, 0.911, 0.7522], ["O", 0.2285, 0.8995, 0.9157], ["Tm", 0.4918, 0.4777, 0.114], ["O", 0.1637, 0.2518, 0.9876], ["O", 0.2155, 0.4375, 0.6521], ["O", 0.3278, 0.1468, 0.1423], ["O", 0.4879, 0.342, 0.5873], ["Tm", 0.1893, 0.4774, 0.1405], ["B", 0.7079, 0.8053, 0.3816], ["O", 0.8029, 0.4655, 0.9134], ["O", 0.6875, 0.5553, 0.1418], ["O", 0.602, 0.7261, 0.7527], ["O", 0.995, 0.9512, 0.6435], ["O", 0.6918, 0.5534, 0.5331], ["Tm", 0.3231, 0.9358, 0.5405], ["O", 0.5608, 0.3309, 0.0195], ["B", 0.0614, 0.0566, 0.6287], ["Tm", 0.1571, 0.0616, 0.0519], ["O", 0.4452, 0.0906, 0.5894], ["O", 0.6316, 0.4395, 0.7341], ["Tm", 0.902, 0.624, 0.4955], ["O", 0.4047, 0.6082, 0.2848], ["O", 0.6248, 0.433, 0.2881], ["O", 0.6774, 0.9865, 0.0706], ["Tm", 0.4978, 0.5903, 0.4628], ["Tm", 0.0675, 0.7895, 0.7377], ["O", 0.0034, 0.8155, 0.9229], ["O", 0.264, 0.8599, 0.3624], ["B", 0.8749, 0.8198, 0.9257], ["O", 0.5214, 0.9514, 0.3402], ["Tm", 0.0227, 0.3334, 0.6319], ["O", 0.1594, 0.273, 0.7797], ["O", 0.8545, 0.0859, 0.3031], ["O", 0.3021, 0.5194, 0.4747], ["O", 0.3555, 0.0661, 0.9017], ["O", 0.6901, 0.1018, 0.8982], ["B", 0.63, 0.8399, 0.7772], ["B", 0.6485, 0.3288, 0.3481], ["Tm", 0.6679, 0.0344, 0.2434], ["B", 0.1802, 0.9249, 0.2924], ["O", 0.6081, 0.2192, 0.319], ["B", 0.893, 0.4003, 0.8477], ["O", 0.086, 0.5709, 0.005], ["Tm", 0.7624, 0.6003, 0.7652], ["O", 0.0018, 0.7554, 0.3825], ["O", 0.754, 0.7998, 0.5038], ["O", 0.1771, 0.906, 0.1686], ["Tm", 0.3169, 0.2452, 0.6445], ["B", 0.3337, 0.2403, 0.2234], ["O", 0.5997, 0.9058, 0.8786], ["O", 0.875, 0.2826, 0.8218], ["Tm", 0.1831, 0.4904, 0.8498], ["O", 0.0923, 0.5566, 0.5217], ["O", 0.4597, 0.5456, 0.6556]]}, "run_times": ["r²SCAN and HSE06 on the channel's crystal in our DFT code (4 atoms): 11 s on 16 vCPUs (Intel Xeon).", "melt, quench and vibrations of the glass with PET-MAD, 6 runs (110 atoms): 1,447 to 2,064 s each on 4 vCPUs (AMD EPYC, Intel Xeon).", "r²SCAN relaxation of the glass in our DFT code, 6 runs (110 atoms): 179 to 534 s each on 16 vCPUs (AMD EPYC).", "levels of the glass in our DFT code, once with HSE06 and twice with dielectric-dependent PBE0, 6 runs (110 atoms): 210 to 608 s each on 16 vCPUs (AMD EPYC, Intel Xeon).", "melt and quench of the insulator on the channel with PET-MAD, 10 runs (297 atoms): 772 to 1,518 s each on 16 vCPUs (AMD EPYC, Intel Xeon).", "r²SCAN relaxation of the stack in our DFT code, 10 runs (387 atoms): 386 to 984 s each on 16 vCPUs (AMD EPYC, Intel Xeon)."]}